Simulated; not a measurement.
{"formula": "NbV2", "space_group": "Fd-3m", "property": "optical response and colour of a metal", "method": {"name": "r²SCAN", "program": "dft", "known_error": "In our tests on 21 metals, its reflectance near 633 nm missed the measured one by 4 percentage points in the median, but by 19 to 28 in copper, TiN and AuAl₂, and in an earlier test by 38 in VN."}, "notes": ["The spectrum is that of independent particles, without local fields or spin–orbit coupling. The free electrons' damping isn't calculated, but taken as 0.1 eV. The transitions between bands are smeared by 0.1 eV, and their lifetimes, which would smooth peaks and dips, are left out.", "A reflectance is a flat surface's at normal incidence, and the colour is that of its mirror reflection in daylight. They and ε are means over polarisations. The film is free-standing and has that mean ε, and the sunlight is AM1.5G. The sphere is far smaller than the wavelength, and a value for a range is a mean over photon energy.", "The lowest plasmon is taken as the first energy at which ε₁ rises through zero with an ε₂ under 2, or under 5 if that zero is sharp. The strongest peak of energy loss can lie far higher. Over 8 eV ε₁ often grazes zero, so the plasmon can be many eV wide, and another zero could have counted. Its energy hasn't been tested against measurement."], "values": {"unscreened_plasma_energy_of_free_electrons_eV": 3.32, "lowest_plasmon_eV": 10.24, "interband_onset_eV": null, "reflectance_percent": {"450 nm": 63, "550 nm": 65, "633 nm": 65, "650 nm": 65}, "permittivity_at_633_nm": {"ε1": 0.44, "ε2": 42}, "interband_ε2": {"0.5 eV": 67, "0.75 eV": 57, "1 eV": 44, "1.25 eV": 41, "1.5 eV": 40, "2 eV": 40, "3 eV": 18, "5 eV": 12}, "colour_CIELAB": {"L*": 84, "a*": -2, "b*": 2, "C*": 3}, "sunlight_absorbed_by_an_opaque_piece_percent": 37, "daylight_through_a_10_nm_film_percent": 11, "absorption_of_a_small_sphere_in_water_um2_per_um3": {"400 to 700 nm": 9.8, "700 to 1350 nm": 3.1}, "mean_interband_ε2_from_800_to_2500_nm": 48}, "structure": {"origin_choice": 2, "cell": {"a": 7.127}, "sites": [["Nb", "8a", 0.125, 0.125, 0.125], ["V", "16d", 0.5, 0.5, 0.5]], "relaxed_in": "r²SCAN", "starting_structure": "a calculated one, made by putting other elements into a structure from the Materials Project or the Crystallography Open Database and relaxing it with the learned potential PET-OMat"}, "ground_state": {"method": "r²SCAN", "program": "dft", "energy_above_hull_meV_per_atom": 14, "magnetic_order": "none"}, "notes_on_the_results": {"notes": ["The mean ε₁ first rises through zero at 0.65 eV, but with an ε₂ of 61 that is too damped to count as a plasmon. The lowest zero that is sharp, or has little loss, is the plasmon at 10.24 eV.", "Up to 8 eV, the mean ε₂ of the transitions between bands has a local peak of 27 at 4.5 eV. It is already over 1 at 0.3 eV, the lowest energy that is looked at, so no onset is given. A clear window, in which it stays under 1 just above the plasmon, is looked for only where the plasmon lies under 5 eV.", "Between 0.5 and 5 eV, a small sphere of it in water absorbs with its most prominent peak at 3.92 eV, where its cross-section for each volume is 23 μm² per μm³ and ε is −0.55 + 18i. The sphere's plasmon needs ε₁ near −3.5 and a small ε₂.", "The remaining notes are on the crystal's structure and ground state.", "The crystal lies 14 meV per atom above another structure of this formula, one built by analogy in space group P6_3/mmc."]}, "run_times": {"this_property": ["r²SCAN single point with independent-particle optics (6 atoms, 9×9×9 k-mesh, 59 empty bands): 3.8 min on 4 vCPUs (Intel Xeon)."]}}